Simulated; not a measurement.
{"formula": "CaMoO3", "space_group": "P2_1/c", "property": "infrared spectrum", "method": {"name": "r²SCAN+U (U = 2.7 eV on Mo), from the harmonic vibrations at Γ and the Born charges, with those charges from Berry phases, and with the electronic permittivity in HSE06", "program": "dft", "known_error": "In our tests of r²SCAN on 200 measured infrared and Raman lines of 41 crystals, half of the frequencies were within 1.6% and nine in ten within 7%, soft ones worst, but no intensity was compared with a measurement; none of those tests was on a magnet."}, "notes": ["In our tests HSE06's electronic permittivity was 5% below the measured one in MnO, and 7 to 25% below PBEsol+U's in four oxides.", "By symmetry, the optical modes are 12Ag + 12Bg, seen in Raman spectra alone; and 17Au + 16Bu, seen in infrared spectra alone.", "Only a few kinds of bond are examined in naming a mode's motion, so it may also stretch others.", "The lines are at their harmonic, transverse frequencies. Stability away from Γ wasn't calculated. Intensities are areas, averaged over directions and for a mole of the formula as it's written. A relative one has the largest as 100, and is null where symmetry forbids the line. Brackets give the direction of the field that is absorbed. Only the main shares of the kinetic energy are given.", "The remaining notes are on the crystal's structure and ground state.", "The gap in r²SCAN+U may be too narrow, but a U on Mo or W can also open a gap in a crystal that is really a metal.", "r²SCAN+U can choose the wrong magnetic order, or give one to a crystal that really has none."], "caution": "Some of these results are doubtful; see the notes after them.", "values": {"infrared_active_lines": 33, "strongest_line_cm-1": 543, "its_intensity_km_per_mol": 1157, "total_intensity_km_per_mol": 6873, "highest_polar_longitudinal_frequency_cm-1": 717, "lines": [{"frequency_cm-1": 111, "symmetry": "Au (∥ b)", "relative_intensity": 0, "raman_active": false, "kinetic_energy": "Mo 49%, O 25%, Ca 25%"}, {"frequency_cm-1": 128, "symmetry": "Bu (⊥ b)", "relative_intensity": 5, "raman_active": false, "kinetic_energy": "Mo 65%, O 28%"}, {"frequency_cm-1": 151, "symmetry": "Bu (⊥ b)", "relative_intensity": 3, "raman_active": false, "kinetic_energy": "Ca 59%, Mo 31%"}, {"frequency_cm-1": 156, "symmetry": "Au (∥ b)", "relative_intensity": 0, "raman_active": false, "kinetic_energy": "Mo 58%, Ca 37%"}, {"frequency_cm-1": 158, "symmetry": "Au (∥ b)", "relative_intensity": 0, "raman_active": false, "kinetic_energy": "Mo 54%, Ca 39%"}, {"frequency_cm-1": 160, "symmetry": "Ag", "relative_intensity": null, "raman_active": true, "kinetic_energy": "O 72%, Ca 28%"}, {"frequency_cm-1": 162, "symmetry": "Ag", "relative_intensity": null, "raman_active": true, "kinetic_energy": "Ca 61%, O 39%"}, {"frequency_cm-1": 169, "symmetry": "Bg", "relative_intensity": null, "raman_active": true, "kinetic_energy": "Ca 81%, O 19%"}, {"frequency_cm-1": 172, "symmetry": "Au (∥ b)", "relative_intensity": 0, "raman_active": false, "kinetic_energy": "Ca 56%, Mo 36%"}, {"frequency_cm-1": 176, "symmetry": "Bu (⊥ b)", "relative_intensity": 12, "raman_active": false, "kinetic_energy": "Ca 62%, Mo 28%"}, {"frequency_cm-1": 181, "symmetry": "Bg", "relative_intensity": null, "raman_active": true, "kinetic_energy": "Ca 87%"}, {"frequency_cm-1": 194, "symmetry": "Ag", "relative_intensity": null, "raman_active": true, "kinetic_energy": "Ca 54%, O 46%"}, {"frequency_cm-1": 203, "symmetry": "Au (∥ b)", "relative_intensity": 12, "raman_active": false, "kinetic_energy": "Ca 57%, O 25%, Mo 18%"}, {"frequency_cm-1": 213, "symmetry": "Bg", "relative_intensity": null, "raman_active": true, "kinetic_energy": "O 76%, Ca 24%"}, {"frequency_cm-1": 219, "symmetry": "Bu (⊥ b)", "relative_intensity": 9, "raman_active": false, "kinetic_energy": "Ca 56%, Mo 24%, O 20%"}, {"frequency_cm-1": 225, "symmetry": "Ag", "relative_intensity": null, "raman_active": true, "kinetic_energy": "Ca 53%, O 47%"}, {"frequency_cm-1": 238, "symmetry": "Bg", "relative_intensity": null, "raman_active": true, "kinetic_energy": "Ca 76%, O 24%"}, {"frequency_cm-1": 240, "symmetry": "Bu (⊥ b)", "relative_intensity": 1, "raman_active": false, "kinetic_energy": "Mo 61%, O 24%, Ca 15%"}, {"frequency_cm-1": 252, "symmetry": "Ag", "relative_intensity": null, "raman_active": true, "kinetic_energy": "Ca 67%, O 33%"}, {"frequency_cm-1": 252, "symmetry": "Au (∥ b)", "relative_intensity": 0, "raman_active": false, "kinetic_energy": "O 82%, Mo 16%"}, {"frequency_cm-1": 262, "symmetry": "Bu (⊥ b)", "relative_intensity": 51, "raman_active": false, "kinetic_energy": "O 55%, Mo 43%"}, {"frequency_cm-1": 278, "symmetry": "Ag", "relative_intensity": null, "raman_active": true, "kinetic_energy": "O 88%"}, {"frequency_cm-1": 280, "symmetry": "Bu (⊥ b)", "relative_intensity": 17, "raman_active": false, "kinetic_energy": "O 63%, Mo 28%"}, {"frequency_cm-1": 280, "symmetry": "Au (∥ b)", "relative_intensity": 0, "raman_active": false, "kinetic_energy": "O 47%, Mo 37%, Ca 15%"}, {"frequency_cm-1": 284, "symmetry": "Bg", "relative_intensity": null, "raman_active": true, "kinetic_energy": "O 78%, Ca 22%"}, {"frequency_cm-1": 286, "symmetry": "Au (∥ b)", "relative_intensity": 9, "raman_active": false, "kinetic_energy": "O 70%, Mo 21%"}, {"frequency_cm-1": 296, "symmetry": "Au (∥ b)", "relative_intensity": 8, "raman_active": false, "kinetic_energy": "Mo 83%"}, {"frequency_cm-1": 306, "symmetry": "Bu (⊥ b)", "relative_intensity": 14, "raman_active": false, "kinetic_energy": "Mo 68%, O 26%"}, {"frequency_cm-1": 310, "symmetry": "Au (∥ b)", "relative_intensity": 0, "raman_active": false, "kinetic_energy": "Mo 65%, O 25%"}, {"frequency_cm-1": 326, "symmetry": "Bu (⊥ b)", "relative_intensity": 0, "raman_active": false, "kinetic_energy": "O 43%, Mo 29%, Ca 28%"}, {"frequency_cm-1": 332, "symmetry": "Bg", "relative_intensity": null, "raman_active": true, "kinetic_energy": "O 94%"}, {"frequency_cm-1": 345, "symmetry": "Ag", "relative_intensity": null, "raman_active": true, "kinetic_energy": "O 84%, Ca 16%"}, {"frequency_cm-1": 348, "symmetry": "Bu (⊥ b)", "relative_intensity": 50, "raman_active": false, "kinetic_energy": "O 63%, Mo 36%"}, {"frequency_cm-1": 359, "symmetry": "Ag", "relative_intensity": null, "raman_active": true, "kinetic_energy": "O 93%"}, {"frequency_cm-1": 362, "symmetry": "Au (∥ b)", "relative_intensity": 7, "raman_active": false, "kinetic_energy": "O 68%, Mo 24%"}, {"frequency_cm-1": 369, "symmetry": "Au (∥ b)", "relative_intensity": 33, "raman_active": false, "kinetic_energy": "O 55%, Mo 37%"}, {"frequency_cm-1": 371, "symmetry": "Bu (⊥ b)", "relative_intensity": 36, "raman_active": false, "kinetic_energy": "O 80%, Mo 16%"}, {"frequency_cm-1": 387, "symmetry": "Bg", "relative_intensity": null, "raman_active": true, "kinetic_energy": "O 99%"}, {"frequency_cm-1": 397, "symmetry": "Au (∥ b)", "relative_intensity": 32, "raman_active": false, "kinetic_energy": "O 83%"}, {"frequency_cm-1": 418, "symmetry": "Bg", "relative_intensity": null, "raman_active": true, "kinetic_energy": "O 99%"}, {"frequency_cm-1": 420, "symmetry": "Ag", "relative_intensity": null, "raman_active": true, "kinetic_energy": "O 100%"}, {"frequency_cm-1": 422, "symmetry": "Bu (⊥ b)", "relative_intensity": 11, "raman_active": false, "kinetic_energy": "O 70%, Mo 27%"}, {"frequency_cm-1": 427, "symmetry": "Au (∥ b)", "relative_intensity": 2, "raman_active": false, "kinetic_energy": "O 75%, Mo 19%"}, {"frequency_cm-1": 432, "symmetry": "Bg", "relative_intensity": null, "raman_active": true, "kinetic_energy": "O 99%"}, {"frequency_cm-1": 478, "symmetry": "Bu (⊥ b)", "relative_intensity": 0, "raman_active": false, "kinetic_energy": "O 76%, Mo 22%", "motion": "stretches Mo–O"}, {"frequency_cm-1": 505, "symmetry": "Au (∥ b)", "relative_intensity": 8, "raman_active": false, "kinetic_energy": "O 94%", "motion": "stretches Mo–O"}, {"frequency_cm-1": 513, "symmetry": "Bu (⊥ b)", "relative_intensity": 10, "raman_active": false, "kinetic_energy": "O 90%", "motion": "stretches Mo–O"}, {"frequency_cm-1": 523, "symmetry": "Bu (⊥ b)", "relative_intensity": 92, "raman_active": false, "kinetic_energy": "O 95%", "motion": "stretches Mo–O"}, {"frequency_cm-1": 531, "symmetry": "Au (∥ b)", "relative_intensity": 17, "raman_active": false, "kinetic_energy": "O 95%", "motion": "stretches Mo–O"}, {"frequency_cm-1": 534, "symmetry": "Au (∥ b)", "relative_intensity": 51, "raman_active": false, "kinetic_energy": "O 95%", "motion": "stretches Mo–O"}, {"frequency_cm-1": 543, "symmetry": "Bu (⊥ b)", "relative_intensity": 100, "raman_active": false, "kinetic_energy": "O 96%", "motion": "stretches Mo–O"}, {"frequency_cm-1": 616, "symmetry": "Bg", "relative_intensity": null, "raman_active": true, "kinetic_energy": "O 100%", "motion": "stretches Mo–O"}, {"frequency_cm-1": 628, "symmetry": "Ag", "relative_intensity": null, "raman_active": true, "kinetic_energy": "O 100%", "motion": "stretches Mo–O"}, {"frequency_cm-1": 634, "symmetry": "Ag", "relative_intensity": null, "raman_active": true, "kinetic_energy": "O 100%", "motion": "stretches Mo–O"}, {"frequency_cm-1": 718, "symmetry": "Ag", "relative_intensity": null, "raman_active": true, "kinetic_energy": "O 99%", "motion": "stretches Mo–O"}, {"frequency_cm-1": 740, "symmetry": "Bg", "relative_intensity": null, "raman_active": true, "kinetic_energy": "O 100%", "motion": "stretches Mo–O"}, {"frequency_cm-1": 744, "symmetry": "Bg", "relative_intensity": null, "raman_active": true, "kinetic_energy": "O 100%", "motion": "stretches Mo–O"}]}, "structure": {"cell": {"a": 7.711, "b": 5.466, "c": 5.692, "beta": 89.97}, "sites": [["Ca", "4e", 0.2502, 0.0164, 0.4458], ["Mo", "2a", 0, 0, 0], ["Mo", "2b", 0.5, 0, 0], ["O", "4e", 0.0486, 0.2037, 0.6957], ["O", "4e", 0.2503, 0.5951, 0.5308], ["O", "4e", 0.4482, 0.1933, 0.709]], "relaxed_in": "r²SCAN+U (U = 2.7 eV on Mo)", "starting_structure": "a calculated one from the Alexandria database"}, "ground_state": {"method": "r²SCAN+U", "program": "dft", "energy_above_hull_meV_per_atom": 0, "magnetic_order": "antiferromagnetic"}, "notes_on_the_results": {"notes": ["The second strongest line, at 523 cm⁻¹, is 92% as strong as the strongest, so a small error could make them change places.", "The Born charges, as means over directions and each element's atoms, are 2.49 for Ca, 5.69 for Mo and −2.73 for O. A line's dipole needn't follow from the mean Born charges, since their principal values run from 4.49 to 6.51 for Mo and from −5.21 to −1.48 for O.", "The remaining notes are on the crystal's structure and ground state.", "The crystal's structure is within 0.1 Å of space group Pnma."]}, "run_times": {"this_property": ["r²SCAN+U finite-difference Γ-point phonons with their ground state (20 atoms, 96 k-points, spin-polarised): 53 min on 16 vCPUs (AMD EPYC).", "r²SCAN+U single point with Berry-phase polarisation, 31 runs (20 atoms, 245 k-points, spin-polarised): 2.5 to 7.0 min each on 16 vCPUs (AMD EPYC), summing to 2.2 h.", "HSE06 single point (20 atoms, 36 k-points, spin-polarised): 8.3 min on 16 vCPUs (AMD EPYC).", "HSE06 DFPT permittivity and Born charges with their ground state (20 atoms, 36 k-points, spin-polarised): 36 min on 32 vCPUs (AMD EPYC).", "Together these used 71 vCPU-hours."]}}